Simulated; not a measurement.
{"formula": "LiCaBiF6", "space_group": "P-31c", "property": "refractive index and optical absorption", "method": {"name": "r²SCAN with spin–orbit coupling, by independent particles, with the shift that would give HSE06's gap without the coupling, and without excitons, local fields or phonons", "program": "dft", "known_error": "In our tests it missed 15 measured gaps of compounds of Tl, Pb or Bi by 0.4 eV on average, mostly too low, and eight refractive indices were 4% too high."}, "notes": ["Each transition is smeared by 0.1 eV, which limits how well an onset is placed.", "The remaining notes are on the crystal's structure and ground state.", "Without spin–orbit coupling, the gap in r²SCAN of a compound of Pb, Bi or Po can be far wider than the real one, as it is in PbTe and Bi₂Te₃.", "With spin–orbit coupling a gap in r²SCAN is usually too narrow, so it needn't be nearer the real one than the gap without."], "values": {"refractive_index_at_long_wavelengths": 1.6, "electronic_permittivity": 2.57, "refractive_index_at_589_nm": 1.63, "refractive_index_at_589_nm_by_polarisation": {"across c": 1.63, "along c": 1.62}, "birefringence_at_long_wavelengths": 0.005, "birefringence_at_589_nm": 0.005, "abbe_number": 38, "onset_of_direct_absorption_at_1_per_μm_eV": 5.62, "onset_above_band_gap_eV": 0.01, "onset_of_direct_absorption_at_10_per_μm_eV": 5.67, "direct_absorption_at_589_nm_per_μm": 0, "efficiency_of_an_ideal_solar_cell_0.5_μm_thick_by_direct_absorption_percent": 0.0}, "structure": {"cell": {"a": 5.468, "c": 9.953}, "sites": [["Li", "2c", "1/3", "2/3", 0.25], ["Ca", "2d", "2/3", "1/3", 0.25], ["Bi", "2b", 0, 0, 0], ["F", "12i", 0.0262, 0.3518, 0.1336]], "relaxed_in": "r²SCAN", "starting_structure": "a calculated one from the Alexandria database"}, "ground_state": {"method": "r²SCAN", "program": "dft", "energy_above_hull_meV_per_atom": 79, "magnetic_order": "none"}, "notes_on_the_results": {"notes": ["Every transition is moved up by 0.94 eV, which without the coupling would make the least direct gap 6.62 eV, as in HSE06. The coupling narrows r²SCAN's least direct gap by 1.00 eV, to 4.68 eV, which the shift makes 5.62 eV. It narrows r²SCAN's band gap by 1.01 eV, and the same change turns the 6.62 eV in HSE06 into 5.61 eV.", "All polarisations reach 1 per μm together, at 5.62 eV.", "Up to 13 eV, the mean ε₂, smoothed by 0.1 eV, has peaks of 3.4 at 6.0 eV, 4.8 at 8.0 eV, 2.7 at 10.0 eV and 1.0 at 12.3 eV.", "Without the coupling, by the same functional and shift, absorption would reach 1 per μm at 6.63 eV, which is 0.01 eV above its band gap of 6.62 eV; the spread between polarisations would be 0.12 eV; the index at 589 nm would be 1.60; the Abbe number would be 47.2; a film's efficiency would be 0.0%."]}, "run_times": {"this_property": ["r²SCAN single point (18 atoms, 48 k-points): 9 s on 4 vCPUs (Intel Xeon).", "HSE06 single point with band energies (18 atoms, 32 k-points, bands at 1 k-point): 20 s on 16 vCPUs (Intel Xeon).", "r²SCAN+SOC single point with band energies (18 atoms, 48 k-points, with a search for the band edges over many further k-points): 9 s on 16 vCPUs (AMD EPYC).", "r²SCAN+SOC single point with independent-particle optics (18 atoms, 75 k-points, 4,800-point k-mesh for the optics, 278 bands): 14 min on 16 vCPUs (Intel Xeon).", "r²SCAN single point with independent-particle optics (18 atoms, 75 k-points, 4,800-point k-mesh for the optics, 139 bands): 85 s on 16 vCPUs (Intel Xeon).", "r²SCAN single point with independent-particle optics (18 atoms, 75 k-points, 139 bands, k·p interpolation between the k-points): 62 s on 4 vCPUs (Intel Xeon).", "Together these used 4.4 vCPU-hours."]}}